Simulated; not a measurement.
{"formula": "C10H10AgClN4O4S", "space_group": "P2_12_12", "property": "orbital make-up of the electronic states", "method": {"name": "r²SCAN+rVV10, with Löwdin's projections of the states", "program": "our DFT code", "known_error": "In our tests on 61 crystals, our DFT code and VASP agreed within 0.05 eV on a centre and 1 point on a share nine times in ten, but another choice of orbitals often changes a share by 10 to 60% of itself, and typically moves a centre by 0.1 eV, or by 0.3 for an early metal's d and 0.7 for a metal's p."}, "notes": ["Our DFT code projects the states on free atoms' orbitals, made orthogonal by Löwdin's method, and our own script averages over energy, so counts and shares are approximate.", "A shell's centre is the mean energy of the middle 80% of its filled states, over all its element's atoms, and its marks are the means around their 10% and 90% points. Its count includes its share of the bonds, so a formally empty shell has one too.", "Energies are from the valence-band top, and states are counted down to −12 eV. A shell may have gaps between its marks, so its centre is a mean and needn't be a level. Weight in a distant band can pull a mark far out, and the centre too.", "The shares of the highest filled and the lowest empty state are means over any states that are degenerate with them. Those within 0.3 eV can differ, since a flatter band nearby can outweigh that state.", "The rest of the states lies in shells that aren't named, such as most elements' outer s, or in no orbital, as between the atoms. Most metals' empty p shells aren't projected on, so their neighbours' counts and shares take in part of that weight.", "The remaining notes are on the crystal's structure and ground state.", "r²SCAN+rVV10 puts Cu's and Ag's filled d levels too high, so such a compound's gap is typically 0.6 to 1.1 eV too narrow, and can close."], "caution": "Some of these results are doubtful; see the notes after them.", "structure": {"cell": {"a": 7.539, "b": 8.615, "c": 10.06}, "sites": [["Ag", "2a", 0, 0, -0.0116], ["C", "4c", 0.0379, 0.22, 0.2552], ["C", "4c", 0.1236, 0.3311, 0.3304], ["C", "4c", 0.1738, 0.0646, 0.6648], ["C", "4c", 0.1701, 0.3127, 0.0684], ["C", "4c", 0.2335, 0.4357, 0.2645], ["O", "4c", -0.0372, 0.3665, 0.8038], ["O", "4c", 0.153, 0.4675, 0.6372], ["N", "4c", 0.0603, 0.2107, 0.1231], ["N", "4c", 0.2431, 0.9248, 0.8675], ["H", "4c", 0.0533, 0.8624, 0.2999], ["H", "4c", 0.105, 0.3388, 0.4371], ["H", "4c", 0.1213, 0.1499, 0.7348], ["H", "4c", 0.19, 0.3054, 0.962], ["H", "4c", 0.2345, 0.6231, 0.4028], ["S", "2a", 0, 0, 0.553], ["Cl", "2b", 0, 0.5, 0.7206]], "relaxed_in": "r²SCAN+rVV10", "starting_structure": "a measured one from the Crystallography Open Database"}, "values": {"filled_shells": {"Ag 4d": {"electrons_per_atom": 9.9, "centre_eV": -1.46, "lower_mark_eV": -3.5, "upper_mark_eV": -0.2}, "C 2p": {"electrons_per_atom": 2.6, "centre_eV": -5.54, "lower_mark_eV": -9.5, "upper_mark_eV": -2.0}, "O 2p": {"electrons_per_atom": 4.7, "centre_eV": -3.46, "lower_mark_eV": -8.1, "upper_mark_eV": -1.1}, "N 2p": {"electrons_per_atom": 3.6, "centre_eV": -4.64, "lower_mark_eV": -10.0, "upper_mark_eV": -1.1}, "H 1s": {"electrons_per_atom": 0.7, "centre_eV": -6.11, "lower_mark_eV": -10.2, "upper_mark_eV": -3.1}, "S 3p": {"electrons_per_atom": 3.9, "centre_eV": -2.16, "lower_mark_eV": -6.2, "upper_mark_eV": -0.1}, "Cl 3p": {"electrons_per_atom": 1.4, "centre_eV": -8.02, "lower_mark_eV": -8.2, "upper_mark_eV": -6.2}}, "shares_within_0.3_eV_of_the_valence_band_top_percent": {"Ag 4d": 34, "S 3p": 27, "N 2p": 22, "C 2p": 7, "H 1s": 2, "O 2p": 1, "the rest": 6}, "shares_within_0.3_eV_of_the_conduction_band_bottom_percent": {"C 2p": 58, "N 2p": 30, "S 3p": 5, "H 1s": 2, "Ag 4d": 1, "the rest": 5}, "shares_of_the_highest_filled_state_percent": {"Ag 4d": 38, "N 2p": 28, "S 3p": 18, "C 2p": 8, "H 1s": 2, "the rest": 6}, "shares_of_the_lowest_empty_state_percent": {"C 2p": 56, "N 2p": 31, "S 3p": 6, "Ag 4d": 1, "H 1s": 1, "the rest": 6}}, "ground_state": {"method": "r²SCAN+rVV10", "program": "our DFT code", "energy_above_hull_meV_per_atom": 517, "magnetic_order": "none"}, "notes_on_the_results": {"notes": ["What a shell has below the lowest energy that is counted, as in the 2s bands of N, O and F, is left out, so its count can be short. That limit may run through a band here, so the marks and centres of H 1s may depend on it.", "The remaining notes are on the crystal's structure and ground state.", "The crystal's relaxation moved far from the starting structure.", "Its volume ends 5% smaller than in the measured structure from which it began. The calculation leaves out thermal and zero-point expansion."]}, "run_times": {"this_property": ["Our DFT code, r²SCAN+rVV10 single point with density of states (62 atoms, 36 k-points, 336-point k-mesh for the density of states): 3.8 min on 16 vCPUs (AMD EPYC)."]}}